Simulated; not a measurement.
{"formula": "Mo2Ga3Al4", "space_group": "C2/m", "property": "orbital make-up of the electronic states", "method": {"name": "r²SCAN, with Löwdin's projections of the states", "program": "our DFT code", "known_error": "In our tests on 61 crystals, our DFT code and VASP agreed within 0.05 eV on a centre and 1 point on a share nine times in ten, but another choice of orbitals often changes a share by 10 to 60% of itself, and typically moves a centre by 0.1 eV, or by 0.3 for an early metal's d and 0.7 for a metal's p."}, "notes": ["Our DFT code projects the states on free atoms' orbitals, made orthogonal by Löwdin's method, and our own script averages over energy, so counts and shares are approximate.", "A shell's centre is the mean energy of the middle 80% of its filled states, over all its element's atoms, and its marks are the means around their 10% and 90% points. Its count includes its share of the bonds, so a formally empty shell has one too.", "Energies are from the Fermi level, and states are counted down to −17 eV. A shell may have gaps between its marks, so its centre is a mean and needn't be a level. Weight in a distant band can pull a mark far out, and the centre too.", "Densities of states are of both spins, and are converged to about 5%, except beside narrow peaks and in dips. Those at the Fermi level are averaged over about 0.1 eV, so beside a steep edge they take in its tail.", "The rest of the states lies in shells that aren't named, such as most elements' outer s, or in no orbital, as between the atoms. Most metals' empty p shells aren't projected on, so their neighbours' counts and shares take in part of that weight."], "values": {"filled_shells": {"Mo 4d": {"electrons_per_atom": 5.7, "centre_eV": -2.56, "lower_mark_eV": -5.7, "upper_mark_eV": -0.8}, "Ga 4s": {"electrons_per_atom": 1.0, "centre_eV": -7.02, "lower_mark_eV": -10.7, "upper_mark_eV": -2.4}, "Ga 4p": {"electrons_per_atom": 2.1, "centre_eV": -4.59, "lower_mark_eV": -9.0, "upper_mark_eV": -1.4}, "Al 3p": {"electrons_per_atom": 2.0, "centre_eV": -4.5, "lower_mark_eV": -9.4, "upper_mark_eV": -1.4}}, "states_at_the_fermi_level_per_eV_per_atom": 0.3, "mean_states_per_eV_per_atom_in_ranges_from_the_fermi_level": {"−1.5 to 0 eV": 0.31, "−0.3 to 0 eV": 0.29, "0 to 0.3 eV": 0.32, "0 to 1.5 eV": 0.46}, "shares_at_the_fermi_level_percent": {"Mo 4d": 48, "Ga 4p": 19, "Al 3p": 15, "Ga 4s": 7, "the rest": 12}, "states_at_the_fermi_level_per_eV_per_atom_of_its_element": {"Mo 4d": 0.65, "Ga 4s": 0.061, "Ga 4p": 0.17, "Al 3p": 0.1}}, "structure": {"cell": {"a": 9.211, "b": 3.635, "c": 8.686, "beta": 111.33}, "sites": [["Mo", "4i", 0.3481, 0, 0.7916], ["Ga", "2a", 0, 0, 0], ["Ga", "4i", 0.3285, 0, 0.4519], ["Al", "4i", 0.0136, 0, 0.6715], ["Al", "4i", 0.3272, 0, 0.1115]], "relaxed_in": "r²SCAN", "starting_structure": "a calculated one from the Alexandria database"}, "ground_state": {"method": "r²SCAN", "program": "our DFT code", "energy_above_hull_meV_per_atom": 72, "magnetic_order": "none"}, "notes_on_the_results": {"notes": ["Within 1.5 eV of the Fermi level the density of states, per eV and atom and averaged over about 0.1 eV, is highest (0.59) at +1.15 eV. Within 1.5 eV of the Fermi level it is lowest (0.22) at −0.45 eV."]}, "run_times": {"this_property": ["Our DFT code, r²SCAN single point with density of states (9 atoms, 11×11×11 k-mesh, 20×20×20 k-mesh for the density of states): 65 s on 16 vCPUs (AMD EPYC)."]}}